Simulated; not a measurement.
{"formula": "Ba3Sr2Au3", "space_group": "Cm", "property": "relaxed structure and formation energy", "method": {"name": "r²SCAN", "program": "dft", "known_error": "On alloys and other crystals with few anions or none in our tests, it missed measured formation enthalpies by 0.05 eV per atom and volumes by 1.5% on average. Its competing phases and elements may have used any of our builds. Put on one zero, their energies agreed within 0.13 meV per atom in nine of ten, but about one magnetic run in fifty ended in another state."}, "notes": ["The values with spin–orbit coupling rest on a further run, with no atom moved. All the others leave it out.", "The hull is built from a list of measured and predicted phases of these elements, in the same method. Most of those were relaxed by a learned potential and then loosely by DFT, which in a few left the potential's cell as it was.", "In our tests the cohesive energies of 22 transition metals missed by 0.4 eV per atom on average, and a compound carries its elements' errors in proportion.", "The states at the Fermi level are averaged over about 0.1 eV.", "A label such as Ba1 counts that element's sites, in the structure's order.", "The formation energy is relative to bcc Ba, fcc Sr (ferromagnetic in r²SCAN, unlike the real metal; the moments lower that metal by about 8 meV per Sr atom) and fcc Au.", "Our list of phases has no other structure of this formula, so none was compared."], "values": {"formation_energy_eV_per_atom": -0.563, "energy_above_hull_meV_per_atom": 76, "cohesive_energy_eV_per_atom": 3.06, "band_gap_eV": 0.0, "states_at_fermi_level_per_eV_per_atom": 0.76, "unenhanced_sommerfeld_coefficient_mJ_per_K2_per_mol_of_atoms": 1.79, "density_g_per_cm3": 5.4, "volume_Å3_per_atom": 45.3, "magnetic_order": "none", "formation_energy_with_spin_orbit_eV_per_atom": -0.561, "band_gap_with_spin_orbit_eV": 0.0, "states_at_fermi_level_with_spin_orbit_per_eV_per_atom": 0.73, "dimensions_of_bonding": 3, "is_polar": true, "nearest_neighbours_Å": {"Sr–Au": 3.09, "Ba–Au": 3.17}, "neighbours": {"Ba1": "3 Au (1 at 3.17, 1 at 3.23 and 1 at 3.29 Å), 2 Ba at 4.12 and 4.16 Å and 1 Sr at 4.16 Å", "Ba2 and Ba3": "3 Au at 3.22 to 3.29 Å, 2 Sr at 3.96 to 4.19 Å and 1 Ba at 4.12 to 4.16 Å", "Ba4 and Ba6": "4 Au at 3.21 to 3.35 Å", "Ba5": "4 Au (2 at 3.21, 1 at 3.35 and 1 at 3.37 Å)", "Sr1": "3 Au (1 at 3.09, 1 at 3.12 and 1 at 3.15 Å) and 3 Ba (1 at 3.96, 1 at 4.15 and 1 at 4.18 Å)", "Sr2 and Sr3": "4 Au at 3.18 to 3.29 Å", "Sr4": "4 Au (2 at 3.20, 1 at 3.25 and 1 at 3.30 Å)", "Au1 and Au5": "3 Sr at 3.18 to 3.21 Å and 3 Ba at 3.17 to 3.29 Å", "Au2": "3 Sr (1 at 3.09 and 2 at 3.20 Å) and 3 Ba (1 at 3.24, 1 at 3.31 and 1 at 3.35 Å)", "Au3 and Au6": "2 Sr at 3.12 to 3.25 Å and 4 Ba at 3.21 to 3.37 Å", "Au4": "4 Ba (2 at 3.21 and 2 at 3.29 Å) and 2 Sr at 3.29 and 3.30 Å"}, "lowest_mixture_of_other_formulas": [{"formula": "Ba5SrAu3", "space_group": "P2/m", "share_of_atoms": 0.562, "formation_energy_eV_per_atom": -0.569, "structure_is_from": "Alexandria"}, {"formula": "Ba2Sr3Au4", "space_group": "P2_1/c", "share_of_atoms": 0.281, "formation_energy_eV_per_atom": -0.75, "structure_is_from": "Alexandria"}, {"formula": "Sr3Au2", "space_group": "R-3", "share_of_atoms": 0.156, "formation_energy_eV_per_atom": -0.693, "structure_is_from": "the Materials Project"}], "energy_above_that_mixture_meV_per_atom": 76}, "structure": {"cell": {"a": 14.381, "b": 6.396, "c": 15.766, "beta": 91.53}, "sites": [["Ba", "2a", 0, 0, 0], ["Ba", "2a", 0.0095, 0, 0.2639], ["Ba", "2a", 0.1023, 0, 0.7586], ["Ba", "2a", 0.309, 0, 0.1306], ["Ba", "2a", 0.41, 0, 0.461], ["Ba", "2a", 0.7999, 0, 0.6299], ["Sr", "2a", 0.1245, 0, 0.4949], ["Sr", "2a", 0.3877, 0, 0.8198], ["Sr", "2a", 0.715, 0, 0.9479], ["Sr", "2a", 0.7287, 0, 0.3192], ["Au", "2a", 0.2127, 0, 0.9387], ["Au", "2a", 0.2268, 0, 0.3247], ["Au", "2a", 0.2807, 0, 0.6358], ["Au", "2a", 0.8273, 0, 0.1328], ["Au", "2a", 0.8885, 0, 0.8237], ["Au", "2a", 0.9107, 0, 0.4459]], "relaxed_in": "r²SCAN", "before_relaxation": {"source": "a calculated one from the Alexandria database", "space_group": "Cm", "cell": {"a": 14.278, "b": 6.466, "c": 15.92, "beta": 91.81}, "sites": [["Ba", "2a", 0, 0, 0], ["Ba", "2a", 0.0107, 0, 0.2638], ["Ba", "2a", 0.1043, 0, 0.7575], ["Ba", "2a", 0.3129, 0, 0.1309], ["Ba", "2a", 0.4183, 0, 0.4613], ["Ba", "2a", 0.798, 0, 0.6279], ["Sr", "2a", 0.13, 0, 0.4945], ["Sr", "2a", 0.3926, 0, 0.8211], ["Sr", "2a", 0.7131, 0, 0.9463], ["Sr", "2a", 0.7288, 0, 0.3208], ["Au", "2a", 0.2158, 0, 0.9389], ["Au", "2a", 0.2322, 0, 0.3246], ["Au", "2a", 0.2877, 0, 0.6364], ["Au", "2a", 0.824, 0, 0.1329], ["Au", "2a", 0.8874, 0, 0.8221], ["Au", "2a", 0.913, 0, 0.4468]]}}, "notes_on_the_results": {"notes": ["DFT reaches this structure both by itself and after a learned potential has taken the relaxation's first steps. No distortion of lower symmetry was looked for, except any that an order of spins or orbitals brings, so the crystal may be unstable against one.", "No lower state came from starting with parallel spins."]}, "run_times": {"relaxation_and_ground_state": ["The learned potential PET-MAD, first guess at the structure, which DFT may not use (16 atoms): 9 s on 4 vCPUs (Intel Xeon).", "r²SCAN single point, 2 runs (16 atoms, 16 k-points, spin-polarised): 2.6 to 2.7 min each on 4 vCPUs (Intel Xeon).", "r²SCAN single point, 3 runs (16 atoms, 48 k-points, light settings): from 15 s to 2.7 min (spin-polarised) on 16 vCPUs (Intel Xeon), summing to 4.3 min.", "r²SCAN relaxation, 3 runs (16 atoms): from 13 s (24 k-points, 4 steps) to 2.5 min (72 k-points, 5 steps) on 16 vCPUs, summing to 3.9 min.", "r²SCAN single point with band energies (16 atoms, 72 k-points, bands at 146 k-points): 92 s on 16 vCPUs (Intel Xeon).", "r²SCAN single point with density of states (16 atoms, 24 k-points, 192-point k-mesh for the density of states): 63 s on 16 vCPUs (Intel Xeon).", "r²SCAN+SOC single point with density of states (16 atoms, 24 k-points, 192-point k-mesh for the density of states): 2.4 min on 16 vCPUs (Intel Xeon).", "Together these used 3.9 vCPU-hours."]}}